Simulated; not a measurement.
{"formula": "Y3Co6Ga2", "space_group": "Im-3m", "property": "relaxed structure and formation energy", "method": {"name": "r²SCAN", "program": "dft", "known_error": "On magnetic metals in our tests, it missed measured formation enthalpies by 0.08 eV per atom and volumes by 2% on average. Its competing phases and elements may have used any of our builds. Put on one zero, their energies agreed within 0.13 meV per atom in nine of ten, but about one magnetic run in fifty ended in another state."}, "notes": ["A learned potential took the relaxation's first steps, and DFT finished it. No distortion of lower symmetry was looked for, except any that an order of spins or orbitals brings, so the crystal may be unstable against one.", "The hull is built from a list of measured and predicted phases of these elements, in the same method. Most of those were relaxed by a learned potential and then loosely by DFT, which in a few left the potential's cell as it was.", "In our tests the cohesive energies of 22 transition metals missed by 0.4 eV per atom on average, and a compound carries its elements' errors in proportion.", "The states at the Fermi level are averaged over about 0.1 eV.", "The formation energy is relative to hcp Y (ferromagnetic in r²SCAN, unlike the real metal; the moments lower that metal by about 40 meV per Y atom), ferromagnetic fcc Co (lower in r²SCAN than its usual form) and α-Ga.", "Our list of phases has no other structure of this formula, so none was compared.", "r²SCAN puts the magnetic metals Cr, Fe and Co too low in energy beside many of their compounds, so one that has been made can seem unstable, most of all where that element is among its competing phases. In our tests, the formation energies of CoSb, Co₂P, Zr₂Co, HfCo₂, FeGe, FeSi and Cr₃Si lay about 0.1 to 0.2 eV per atom above measured ones, but those of Pt's alloys with Cr or Fe (CrPt₃, FePt, FePt₃ and Fe₃Pt) lay about as far below.", "r²SCAN can give a metal moments that are too large, or that the real one lacks, and can choose the wrong order."], "structure": {"cell": {"a": 8.897}, "sites": [["Y", "12e", 0.2855, 0, 0], ["Co", "24h", 0, 0.3379, 0.3379], ["Ga", "8c", 0.25, 0.25, 0.25]], "relaxed_in": "r²SCAN", "before_relaxation": {"source": "a guess, made by putting other elements into another crystal's structure, and relaxing or resizing it with learned potentials", "space_group": "Im-3m", "cell": {"a": 8.871}, "sites": [["Y", "12e", 0.2854, 0, 0], ["Co", "24h", 0, 0.3383, 0.3383], ["Ga", "8c", 0.25, 0.25, 0.25]]}}, "values": {"formation_energy_eV_per_atom": -0.257, "energy_above_hull_meV_per_atom": 75, "cohesive_energy_eV_per_atom": 4.48, "band_gap_eV": 0.0, "states_at_fermi_level_per_eV_per_atom": 0.97, "unenhanced_sommerfeld_coefficient_mJ_per_K2_per_mol_of_atoms": 2.3, "density_g_per_cm3": 7.17, "volume_Å3_per_atom": 16.01, "magnetic_order": "ferromagnetic", "kind_of_order_is_decided_in_this_method": true, "net_moment_μB_per_formula_unit": 7.42, "dimensions_of_bonding": 3, "is_polar": false, "nearest_neighbours_Å": {"Co–Ga": 2.48, "Y–Co": 2.79}, "neighbours": {"Y": "8 Co (4 at 2.79 and 4 at 3.04 Å), 4 Ga at 3.16 Å and 4 Y at 3.59 Å", "Co": "2 Ga at 2.48 Å, 6 Co (4 at 2.57 and 2 at 2.88 Å) and 4 Y (2 at 2.79 and 2 at 3.04 Å)", "Ga": "6 Co at 2.48 Å and 6 Y at 3.16 Å [icosahedron]"}, "lowest_mixture_of_other_formulas": [{"formula": "YCo11", "space_group": "I4_1/amd", "share_of_atoms": 0.436, "formation_energy_eV_per_atom": -0.06, "structure_is_from": "our own calculations"}, {"formula": "YGa", "space_group": "Cmcm", "share_of_atoms": 0.364, "formation_energy_eV_per_atom": -0.764, "structure_is_from": "the Materials Project"}, {"formula": "Y3Co8", "space_group": "Im-3m", "share_of_atoms": 0.2, "formation_energy_eV_per_atom": -0.14, "structure_is_by_analogy": true}], "energy_above_that_mixture_meV_per_atom": 75}, "notes_on_the_results": {"notes": ["The relaxed crystal is itself among the listed phases, one built by analogy with a form of Y₃Ni₆Ga₂."]}, "run_times": {"relaxation_and_ground_state": ["The learned potential PET-OMat, first guess at the structure, which DFT may not use (22 atoms): 15 s on 4 vCPUs (AMD EPYC).", "r²SCAN single point, 3 runs (22 atoms): from 19 s (3×3×3 k-mesh, spin-polarised) to 26 s (5×5×5 k-mesh, spin-polarised, light settings) on 4 vCPUs (Intel Xeon), summing to 70 s.", "r²SCAN single point, 15 runs (spin-polarised): from 7 s (22 atoms, 6×6×6 k-mesh, light settings) to 3.8 min (22 atoms, 256 k-points) on 16 vCPUs, summing to 24 min.", "r²SCAN relaxation, 3 runs (spin-polarised): from 23 s (22 atoms, 5×5×5 k-mesh, 6 steps) to 3.5 min (88 atoms, 30 k-points, 8 steps) on 16 vCPUs, summing to 6.4 min.", "r²SCAN single point with band energies (22 atoms, 7×7×7 k-mesh, bands at 47 k-points, spin-polarised): 44 s on 16 vCPUs (Intel Xeon).", "Together these used 8.5 vCPU-hours."]}}